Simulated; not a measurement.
{"series": "The dislocations of Au, each in its lowest form found", "what_changes": "the dislocation", "about": "These values are gathered from the members' own records, and the series may have further members that aren't given here. A pair of members is compared in the methods that have both. The methods disagree on it if two put it in opposite orders, each by more than any stated margin, and it's otherwise too close to tell if one is within that margin. Signs are counted likewise. A percentage is null where the mean size is within the margin. Agreement between methods doesn't show that they're right.", "quantities": [{"quantity": "the excess energy in that array, in eV for each Å of line", "methods_and_checks": ["Plane-wave PAW DFT, on periodic arrays of dislocations 1 to 4 nm apart. PBEsol relaxed the structures, or RPBE those of Fe, Co and Ni, and the other methods are single points. Three cores were compared with electron micrographs, within a check that failed on semiconductors. r²SCAN makes Al's Lomer core compact, as seen. In PBEsol, Ti's prismatic edge is 7% too narrow, and the partials of Al's 60° dislocation are 24% too far apart (18–36% by other fits, with 30% allowed). Energies, bond lengths and all other cores, including every bcc one, are unchecked."], "members": [{"member": "1/2⟨110⟩ 60° dislocation", "note": "Its shear moduli moved by 10 to 20% between the two finest k-meshes tried, and K and the core's energy rest on them.", "PBEsol": 0.357, "r²SCAN": 0.288, "RPBE": 0.25}, {"member": "1/2⟨110⟩ edge dislocation", "note": "Its shear moduli moved by 10 to 20% between the two finest k-meshes tried, and K and the core's energy rest on them.", "PBEsol": 0.382, "r²SCAN": 0.305, "RPBE": 0.265}], "agreement": {"margin": 0.005, "all methods": {"on_each_member's_sign": {"agree": 2, "disagree": 0}, "on_each_pair's_order": {"agree": 1, "disagree": 0}}, "r²SCAN against PBEsol": {"on_each_member's_sign": {"agree": 2, "disagree": 0}, "on_each_pair's_order": {"agree": 1, "disagree": 0}, "mean_difference": -0.073, "mean_absolute_difference_as_percent_of_the_mean_size": 19.8, "mean_absolute_difference_in_changes_between_members_as_percent_of_their_mean_size": 32.0}, "RPBE against PBEsol": {"on_each_member's_sign": {"agree": 2, "disagree": 0}, "on_each_pair's_order": {"agree": 1, "disagree": 0}, "mean_difference": -0.112, "mean_absolute_difference_as_percent_of_the_mean_size": 30.3, "mean_absolute_difference_in_changes_between_members_as_percent_of_their_mean_size": 40.0}}}]}